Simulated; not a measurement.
{"formula": "La12Co6Zn", "space_group": "Im-3", "property": "magnetic ground state among collinear orders", "method": {"name": "r²SCAN", "program": "dft", "known_error": "On metals of V to Ni other than oxides and halides in our tests, it told rightly whether a magnet has a net moment or is an antiferromagnet in 82 of 96, made strong magnets' net moments 14% too large on average, and gave moments to 13 of 22 that have no magnetic order. Its competing phases and elements may have used any of our builds. Put on one zero, their energies agreed within 0.13 meV per atom in nine of ten, but about one magnetic run in fifty ended in another state."}, "notes": ["The moments are spins alone, and a site's is that within a sphere whose radius is about 0.4 of its atom's shortest bond.", "Moments that are too large can reverse the polarisation's sign, as they do in iron.", "r²SCAN puts the magnetic metals Cr, Fe and Co too low in energy beside many of their compounds, so one that has been made can seem unstable, most of all where that element is among its competing phases.", "In our tests r²SCAN made most magnetic metals' net moments too large, a few by over half. A weak moment can be several times too large, and even a large one may not be real."], "caution": "Some of these results are doubtful; see the notes after them.", "structure": {"cell": {"a": 10.138}, "sites": [["La", "24g", 0, 0.192, 0.3089], ["Co", "12e", 0.1119, 0, 0.5], ["Zn", "2a", 0, 0, 0]], "relaxed_in": "r²SCAN", "starting_structure": "a calculated one from the Alexandria database"}, "values": {"magnetic_order": "ferrimagnetic", "kind_of_order_is_decided_in_this_method": true, "net_moment_μB_per_formula_unit": 0.88, "magnetisation_T": 0.02, "site_moments_μB": {"La": [0.0, -0.07], "Co": [0.92, 0.9, -0.96], "Zn": 0.05}, "spin_polarisation_at_fermi_level_percent": -4, "list_of_orders": [{"order": "the ground state's order (spins opposed in 2/3 of the Co–Co pairs at 4.09 Å and 2/3 at 6.52 Å)", "energy_meV_per_magnetic_atom": -17.3}, {"order": "spins opposed in 1/3 of the Co–Co pairs at 4.09 Å and 2/3 at 6.52 Å", "energy_meV_per_magnetic_atom": -12.5}, {"order": "spins opposed in all of the Co–Co pairs at 4.09 Å and all at 6.52 Å (0.9 μB on only 2/3 of the Co)", "energy_meV_per_magnetic_atom": -5.4}, {"order": "spins opposed in all of the Co–Co pairs at 4.09 Å and none at 6.52 Å", "energy_meV_per_magnetic_atom": -4.4}, {"order": "parallel spins", "energy_meV_per_magnetic_atom": 0}]}, "ground_state": {"method": "r²SCAN", "program": "dft", "energy_above_hull_meV_per_atom": 72}, "notes_on_the_results": {"notes": ["By their coarse meshes of k-points, the list's energies can be several meV off.", "The polarisation is averaged over about 0.1 eV, and is negative since it favours the minority spin.", "Spins are parallel out to 2.27 Å, and opposed in 2/3 of the Co–Co pairs at 4.09 Å.", "This is the lowest state found from 11 collinear starts. The list's distances and energies, per Co, are from rougher runs with fewer k-points, on the structure relaxed from parallel spins. With the full k-points, and relaxed only where that promised a gain, this state lies 17.4 meV per Co below parallel spins. Relaxing this order promised next to no gain, so its structure is the one to which the parallel start relaxed. The list leaves out further states, from −4.0 up.", "By our own fit to the orders' energies, the couplings compete. So a non-collinear order, which this search leaves out, is likely to be lower."]}}